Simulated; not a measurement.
{"formula": "V12Sn3Si", "space_group": "Pmmm", "property": "altermagnetism and spin splitting", "method": {"name": "r²SCAN", "program": "dft", "known_error": "Its classing of a given order agreed with a second analysis for all 137 antiferromagnets in our tests, so it is as sure as the calculated order and structure."}, "notes": ["In the calculated order, spins are opposed in all of the V1–V1 pairs at 2.45 Å and in all of the V3–V3 pairs at 2.50 Å. An element's sites are numbered as they come in the structure. The real crystal's pattern can be another.", "The values leave out spin–orbit coupling.", "The remaining notes are on the crystal's structure and ground state.", "r²SCAN can give a metal moments that are too large, or that the real one lacks, and can choose the wrong order."], "values": {"is_altermagnet": false, "largest_spin_moment_within_a_sphere_μB": 1.23, "best_other_order_less_best_altermagnet_meV_per_magnetic_atom": -14}, "structure": {"cell": {"a": 4.893, "b": 4.91, "c": 9.78}, "sites": [["V", "2i", 0.2497, 0, 0], ["V", "2j", 0.2693, 0, 0.5], ["V", "2r", 0, 0.5, 0.128], ["V", "2r", 0, 0.5, 0.3826], ["V", "4v", 0.5, 0.2578, 0.2659], ["Sn", "1f", 0.5, 0.5, 0], ["Sn", "2q", 0, 0, 0.2529], ["Si", "1h", 0.5, 0.5, 0.5]], "relaxed_in": "r²SCAN", "starting_structure": "a calculated one, made by putting other elements into a structure from the Materials Project or the Crystallography Open Database and relaxing it with the learned potential PET-OMat"}, "ground_state": {"method": "r²SCAN", "program": "dft", "energy_above_hull_meV_per_atom": 34, "magnetic_order": "antiferromagnetic"}, "notes_on_the_results": {"notes": ["It isn't an altermagnet, since a translation takes one spin's atoms to the other's, which makes the two spins' bands the same at every k-point. Of the orders that were searched, the best altermagnet lies 14 meV per magnetic atom higher. That compares the best order of each sort on the structure and k-points of the search's rougher runs, and so leaves out what each gains by relaxing."]}}